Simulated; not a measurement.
{"formula": "LiCaOCl", "space_group": "P6_3mc", "property": "spin–orbit splittings at the band edges", "method": {"name": "r²SCAN with spin–orbit coupling", "program": "dft", "known_error": "In our tests on 11 semiconductors with no atom heavier than tellurium, r²SCAN's split-off energies were typically 5% under the measured ones (in Carrier and Wei, arXiv:cond-mat/0403409), while its gaps are usually too narrow, and its spin splittings have had only one test against measurement (Sakano et al., arXiv:1205.3005)."}, "notes": ["The bands, and so the gap, were made self-consistent with spin–orbit coupling, with no atom moved.", "The remaining notes are on the crystal's structure and ground state.", "The gap in r²SCAN is typically 20 to 30% too narrow, by our tests."], "values": {"r²SCAN_gap_without_the_coupling_eV": 4.87, "r²SCAN_gap_with_the_coupling_eV": 4.87, "valence_top_at": "M", "conduction_bottom_at": "Γ", "valence_spin_splitting_meV": 0, "valence_spin_splitting_coefficient_α_eV_Å": "under 0.05", "conduction_spin_splitting_meV": 0, "conduction_spin_splitting_coefficient_α_eV_Å": "under 0.05"}, "structure": {"cell": {"a": 3.693, "c": 11.598}, "sites": [["Li", "2a", 0, 0, 0], ["Ca", "2b", "1/3", "2/3", 0.2119], ["O", "2a", 0, 0, 0.1544], ["Cl", "2b", "1/3", "2/3", 0.8998]], "relaxed_in": "r²SCAN", "starting_structure": "a calculated one from the Open Quantum Materials Database"}, "ground_state": {"method": "r²SCAN", "program": "dft", "energy_above_hull_meV_per_atom": 65, "magnetic_order": "none"}, "notes_on_the_results": {"notes": ["Without the coupling, neither edge is a threefold level that lies clear of the other bands, so no split-off energy is given.", "Spins at the valence edge: the band's two branches lie within 1 meV of each other. Near M they have no splitting that is linear in k, or one with a coefficient under 0.05 eV Å. The fit gives about 0.015, which is too small to be resolved here.", "Spins at the conduction edge: the band's two branches lie within 1 meV of each other. Near Γ they have no splitting that is linear in k, or one with a coefficient under 0.05 eV Å."]}, "run_times": {"this_property": ["r²SCAN+SOC single point with band energies (8 atoms, 72 k-points, with a search for the band edges over many further k-points): 14 s on 16 vCPUs (Intel Xeon)."]}}